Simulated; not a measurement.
{"material": "amorphous SiO₂/largely crystalline HfO₂ with an oxide layer of 50% Al and 50% Eu", "family": "dipole layers between amorphous silica and largely crystalline hafnia", "design": {"dopant": "Eu", "codopant": "Al", "share": 50}, "added_cations_1e14_per_cm2": {"Al": 3.63, "Eu": 3.63}, "method": "Learned potentials made this structure. NEP89 quenched the two films, and PET-MAD relaxed them, and then, with every mass set to 25 u, melted the middle of the stack at 5000 K, held it at 3200 K for 4.5 ps, cooled it to 1400 K in 9 ps and then to 100 K, and relaxed it. r²SCAN in VASP at 420 eV (PAW, Γ point, dipole correction) then relaxed it for up to 12 steps, towards 0.12 eV/Å. Atoms tagged 0 stayed where the potentials put them, and those tagged 2 moved as one body. A threshold shift is the vacuum step of a blank, which is the same stack with a layer of HfO₂, less this stack's. The learned potential is poor for open 4f shells, so it melted Y in place of Eu, and only the DFT relaxation tells the two apart. There Eu is trivalent, with its 4f electrons held in the core, so their levels are left out of the gap. Our DFT code has no PAW file of Eu, Gd or Yb with 4f in the core, so VASP calculated these cells. The undoped ones are our DFT code's.", "check_against_measurements": "This method missed its check: for six elements, differences between mean shifts were 0.32 V off, where 0.25 was allowed and predicting no change gives 0.44. That supports a large change's direction, and not its size. The other quantities are unchecked. Measured with Al alone, in other stacks: +40 mV for each 10¹⁴/cm² (Suarez-Segovia et al., IEEE Electron Device Letters), and +0.12 V for 0.56 nm of its oxide (Zheng et al., IEEE Transactions on Electron Devices, 2022). No measured shift was compared for Eu.", "limits": "There is no silicon channel, gate metal or fixed charge, and the layer was put at the interface by hand. The potentials have no explicit long-range electrostatics. PET-MAD's energies favour large dipoles more than r²SCAN's do, so it probably exaggerates differences between layers. The slab's free faces can set its gap. The melt's height is fixed by an assumed volume for each oxide, which the added thickness mostly repeats.", "note": "This is one small glass. Its step scatters from glass to glass by 0.6 to 1.2 V, depending on the layer, so only the mean of many is a prediction. A state's shares are of its weight inside VASP's PAW spheres, and another division would give other shares.", "zero_of_the_shifts": "The blank only adds HfO₂ to HfO₂, which should shift nothing, yet its vacuum step lies 0.26 ± 0.05 V from that of the stack with no layer, for an unknown cause. So the zero of these shifts is unsure by about that much, and those from the blank were mostly more negative than the measured ones. This layer's mean shift is negative from the blank and positive from the stack with no layer, so the calculation doesn't show which way it moves a threshold.", "threshold_shift_of_all_cells_V": {"mean": -0.202, "standard_error": 0.072, "cells": 128, "mean_from_the_stack_with_no_layer": 0.062}, "r2SCAN": {"vacuum_step_hafnia_less_silica_eV": -0.707, "slab_gap_eV": 4.142, "highest_filled_state_shares": {"O": 0.94, "Si": 0.01, "Hf": 0.02, "Al": 0.0, "Eu": 0.02}, "lowest_empty_state_shares": {"O": 0.15, "Si": 0.0, "Hf": 0.85, "Al": 0.0, "Eu": 0.0}, "threshold_shift_V": -1.148, "largest_force_left_eV_per_angstrom": 0.302, "dopants": {"Al": {"effective_coordination_number": 4.21, "oxygen_bond_angstrom": 1.812, "share_of_its_oxygens_on_Si": 0.41, "share_of_its_oxygens_on_Hf": 0.59}, "Eu": {"effective_coordination_number": 4.66, "oxygen_bond_angstrom": 2.274, "share_of_its_oxygens_on_Si": 0.56, "share_of_its_oxygens_on_Hf": 0.39}}, "Si_O_Si_bridges": 42, "oxygens_on_one_Si": 12, "O_O_bonds": 0}, "structure_from_the_learned_potentials": {"cell_angstrom": [10.5, 10.5, 29.0], "elements": "O O O O O O O O O O Si O O Si O Si O Si Si Si O O Si O Si Si O O O O O O O O O Si Si Si Si O O O O Si Si Si Si O O O O O O Si O Si Si Si O Si Si O O O Si O O O O O O O Hf O O Hf O O O Hf Hf O Hf O Hf Hf Hf Hf O Hf O O Hf O O O Hf Hf Hf O O O O O O O O O O O O Hf Hf O Hf Hf O O O Hf O O Hf O O O O O Hf O O O O O O Hf O O Hf O O O O Hf O O Al Al O O Eu Eu O O Al Al Eu O O O Eu O O O", "tags": "00000010100110011001011100111000000101111111001101010010101110101011111111121122221111221121212211222221111222121122121111112121212212212211222211111111111111111111", "positions_angstrom": [[5.554, 1.892, 6.306], [6.562, 4.452, 5.797], [10.26, 9.547, 7.743], [0.335, 1.472, 8.862], [4.855, 10.169, 7.67], [3.696, 0.195, 5.329], [2.947, 3.451, 10.933], [0.95, 10.071, 5.416], [3.204, 7.948, 13.646], [6.982, 8.707, 7.771], [5.445, 3.518, 6.6], [3.021, 5.858, 12.258], [4.901, 1.637, 10.477], [2.313, 3.588, 6.233], [0.058, 5.784, 8.008], [3.54, 7.067, 9.625], [5.563, 2.029, 14.674], [0.138, 5.9, 6.394], [1.889, 1.726, 8.465], [3.917, 7.292, 12.386], [4.656, 7.613, 8.575], [1.978, 6.9, 9.253], [2.473, 3.862, 15.861], [7.904, 3.389, 9.281], [2.177, 0.62, 5.789], [10.296, 10.442, 9.071], [7.273, 4.918, 13.211], [1.27, 0.03, 12.836], [7.283, 1.471, 11.101], [8.821, 9.131, 5.712], [3.919, 3.954, 6.142], [5.776, 3.847, 8.19], [0.394, 7.495, 6.044], [2.238, 0.575, 7.398], [6.264, 9.827, 5.53], [5.988, 0.543, 10.906], [7.304, 8.705, 6.157], [3.414, 1.916, 11.014], [0.603, 6.02, 9.488], [0.343, 8.024, 12.535], [8.794, 0.642, 9.416], [6.789, 5.514, 10.423], [3.65, 8.015, 10.955], [3.766, 4.744, 11.287], [7.601, 5.665, 6.24], [6.919, 4.729, 8.994], [8.436, 2.105, 10.139], [8.38, 4.758, 16.356], [7.612, 5.646, 7.862], [4.059, 5.569, 9.93], [9.173, 5.46, 5.793], [9.487, 2.86, 11.153], [2.057, 3.175, 7.781], [10.387, 9.056, 6.2], [0.318, 9.718, 10.427], [5.102, 0.3, 6.186], [6.37, 5.469, 12.044], [5.566, 8.991, 8.536], [0.76, 4.628, 10.336], [0.117, 9.66, 12.071], [0.062, 3.951, 11.686], [7.103, 7.134, 5.703], [5.523, 6.915, 12.471], [1.957, 2.213, 5.367], [9.74, 6.895, 11.934], [1.336, 4.87, 5.883], [5.95, 9.689, 9.978], [8.27, 7.321, 12.338], [0.304, 0.594, 15.01], [10.008, 6.872, 10.326], [2.56, 1.24, 9.847], [5.673, 10.494, 12.43], [5.596, 0.464, 16.188], [8.883, 8.951, 16.597], [3.182, 6.699, 17.989], [1.376, 7.158, 22.138], [6.623, 7.098, 18.182], [10.084, 3.77, 18.072], [8.376, 5.792, 23.614], [10.126, 4.493, 23.243], [4.878, 1.909, 22.141], [4.878, 5.789, 23.61], [10.093, 5.173, 19.615], [8.105, 9.561, 19.48], [9.037, 0.363, 15.914], [8.55, 8.027, 18.283], [6.624, 9.742, 23.24], [6.629, 4.496, 23.241], [4.179, 1.347, 17.672], [6.62, 0.427, 19.588], [6.624, 8.269, 21.848], [1.404, 4.326, 19.863], [1.375, 1.907, 22.142], [0.994, 4.756, 15.847], [1.375, 8.598, 23.663], [8.374, 0.54, 23.618], [4.691, 8.104, 18.352], [10.026, 0.345, 19.492], [10.124, 9.743, 23.241], [3.127, 3.019, 21.857], [10.126, 3.019, 21.855], [8.373, 8.599, 23.66], [4.879, 3.349, 23.668], [6.217, 3.473, 17.281], [9.6, 1.118, 17.725], [4.821, 6.853, 20.068], [4.816, 4.374, 19.334], [4.872, 0.54, 23.613], [10.126, 8.269, 21.851], [3.126, 8.27, 21.851], [1.412, 1.114, 19.816], [8.375, 7.157, 22.136], [3.011, 5.389, 19.578], [6.941, 0.979, 17.696], [4.875, 7.158, 22.136], [3.127, 4.493, 23.243], [4.926, 1.729, 20.03], [1.377, 5.788, 23.612], [8.352, 1.66, 19.97], [6.548, 5.587, 19.56], [3.124, 3.812, 17.362], [5.299, 9.126, 16.817], [1.415, 7.814, 18.01], [8.072, 4.309, 19.399], [8.377, 3.35, 23.668], [1.394, 6.886, 19.923], [10.123, 5.74, 21.656], [5.002, 9.655, 19.62], [8.376, 1.906, 22.143], [10.487, 9.015, 18.796], [1.375, 3.347, 23.671], [3.118, 0.491, 21.657], [1.472, 7.833, 15.928], [3.126, 5.742, 21.657], [10.122, 0.491, 21.658], [3.333, 0.497, 19.384], [4.876, 8.597, 23.664], [6.623, 0.491, 21.657], [8.221, 2.86, 17.792], [8.48, 6.763, 20.02], [1.373, 0.539, 23.615], [6.628, 5.741, 21.653], [6.629, 3.02, 21.854], [3.124, 9.744, 23.241], [2.186, 2.448, 15.13], [10.236, 5.41, 12.522], [10.026, 4.943, 16.769], [1.193, 1.738, 13.835], [3.302, 4.9, 14.924], [9.139, 10.044, 12.559], [2.123, 9.581, 14.795], [1.784, 6.208, 14.3], [0.852, 3.12, 12.809], [4.047, 10.466, 14.822], [4.666, 1.026, 13.572], [4.649, 3.103, 18.018], [6.886, 3.788, 15.05], [2.791, 9.295, 18.348], [10.154, 6.423, 17.865], [7.214, 10.286, 15.003], [7.351, 9.117, 13.184], [3.326, 1.518, 12.568], [8.308, 2.259, 15.775], [5.14, 4.356, 11.997]]}, "structure_after_r2SCAN": {"cell_angstrom": [10.5, 10.5, 29.0], "elements": "O O O O O O O O O O Si O O Si O Si O Si Si Si O O Si O Si Si O O O O O O O O O Si Si Si Si O O O O Si Si Si Si O O O O O O Si O Si Si Si O Si Si O O O Si O O O O O O O Hf O O Hf O O O Hf Hf O Hf O Hf Hf Hf Hf O Hf O O Hf O O O Hf Hf Hf O O O O O O O O O O O O Hf Hf O Hf Hf O O O Hf O O Hf O O O O O Hf O O O O O O Hf O O Hf O O O O Hf O O Al Al O O Eu Eu O O Al Al Eu O O O Eu O O O", "tags": "00000010100110011001011100111000000101111111001101010010101110101011111111121122221111221121212211222221111222121122121111112121212212212211222211111111111111111111", "positions_angstrom": [[5.554, 1.892, 6.306], [6.562, 4.452, 5.797], [10.26, 9.547, 7.743], [0.335, 1.472, 8.862], [4.855, 10.169, 7.67], [3.696, 0.195, 5.329], [3.052, 3.346, 10.792], [0.95, 10.071, 5.416], [3.266, 7.582, 13.681], [6.982, 8.707, 7.771], [5.445, 3.518, 6.6], [3.192, 5.629, 12.148], [4.917, 1.534, 10.353], [2.313, 3.588, 6.233], [0.058, 5.784, 8.008], [3.59, 6.987, 9.622], [5.584, 1.651, 14.749], [0.138, 5.9, 6.394], [1.889, 1.726, 8.465], [4.023, 7.075, 12.394], [4.656, 7.613, 8.575], [2.023, 6.794, 9.295], [2.769, 3.289, 15.747], [7.898, 3.373, 9.306], [2.177, 0.62, 5.789], [10.296, 10.442, 9.071], [7.378, 4.587, 13.109], [1.402, -0.251, 12.69], [7.29, 1.429, 11.108], [8.821, 9.131, 5.712], [3.919, 3.954, 6.142], [5.776, 3.847, 8.19], [0.394, 7.495, 6.044], [2.238, 0.575, 7.398], [6.264, 9.827, 5.53], [6.007, 0.497, 10.884], [7.304, 8.705, 6.157], [3.449, 1.803, 10.93], [0.654, 5.895, 9.48], [0.38, 7.835, 12.473], [8.792, 0.628, 9.401], [6.882, 5.556, 10.383], [3.756, 7.864, 10.998], [3.945, 4.592, 11.117], [7.601, 5.665, 6.24], [6.919, 4.729, 8.994], [8.435, 2.079, 10.143], [8.614, 4.715, 15.776], [7.612, 5.646, 7.862], [4.16, 5.484, 9.793], [9.173, 5.46, 5.793], [9.52, 2.758, 11.159], [2.057, 3.175, 7.781], [10.387, 9.056, 6.2], [0.305, 9.609, 10.359], [5.102, 0.3, 6.186], [6.545, 5.333, 12.004], [5.566, 8.991, 8.536], [0.822, 4.469, 10.276], [0.17, 9.449, 11.997], [0.178, 3.77, 11.648], [7.103, 7.134, 5.703], [5.642, 6.738, 12.491], [1.957, 2.213, 5.367], [9.816, 6.668, 11.942], [1.336, 4.87, 5.883], [6.02, 9.622, 9.981], [8.301, 6.95, 12.313], [0.372, 0.333, 14.784], [10.034, 6.678, 10.335], [2.533, 1.133, 9.82], [5.634, 10.445, 12.367], [5.622, -0.161, 15.953], [8.996, 8.437, 16.212], [3.342, 5.949, 17.604], [1.519, 6.32, 21.724], [6.741, 6.272, 17.717], [10.064, 3.109, 17.649], [8.519, 4.954, 23.2], [10.27, 3.655, 22.829], [5.022, 1.071, 21.727], [5.022, 4.951, 23.196], [10.229, 4.456, 19.24], [8.209, 8.718, 18.944], [9.107, -0.097, 15.579], [8.696, 7.19, 17.712], [6.768, 8.904, 22.826], [6.772, 3.658, 22.827], [4.212, 0.645, 17.366], [6.745, -0.515, 19.221], [6.768, 7.431, 21.434], [1.509, 3.55, 19.416], [1.518, 1.069, 21.728], [1.261, 4.094, 15.723], [1.518, 7.76, 23.249], [8.517, -0.298, 23.204], [4.876, 7.28, 17.927], [10.154, -0.526, 19.123], [10.267, 8.905, 22.827], [3.27, 2.181, 21.443], [10.27, 2.181, 21.441], [8.516, 7.761, 23.246], [5.023, 2.511, 23.254], [6.475, 3.071, 17.488], [9.707, 0.377, 17.446], [5.024, 6.075, 19.638], [4.909, 3.568, 19.332], [5.016, -0.298, 23.199], [10.27, 7.431, 21.437], [3.269, 7.432, 21.437], [1.525, 0.274, 19.428], [8.519, 6.319, 21.722], [3.143, 4.572, 19.16], [6.922, 0.399, 17.471], [5.018, 6.32, 21.722], [3.27, 3.655, 22.829], [5.063, 0.957, 19.601], [1.52, 4.95, 23.198], [8.469, 0.79, 19.626], [6.68, 4.708, 19.117], [3.439, 3.165, 17.259], [5.438, 8.449, 16.465], [1.571, 7.037, 17.711], [8.317, 3.512, 19.324], [8.52, 2.512, 23.254], [1.569, 6.096, 19.576], [10.267, 4.902, 21.242], [5.084, 8.837, 19.23], [8.52, 1.068, 21.729], [10.616, 8.213, 18.397], [1.519, 2.509, 23.257], [3.262, -0.347, 21.243], [1.456, 7.239, 15.695], [3.269, 4.904, 21.243], [10.265, -0.347, 21.244], [3.435, -0.331, 19.003], [5.019, 7.759, 23.25], [6.766, -0.347, 21.243], [8.354, 2.034, 17.813], [8.621, 6.024, 19.559], [1.516, -0.299, 23.201], [6.771, 4.903, 21.239], [6.772, 2.182, 21.44], [3.268, 8.906, 22.827], [2.51, 1.889, 14.955], [10.413, 5.214, 12.52], [10.144, 4.298, 16.377], [1.428, 1.41, 13.612], [3.581, 4.368, 14.84], [9.189, 9.807, 12.521], [2.112, 9.19, 14.833], [1.921, 5.646, 14.157], [1.014, 2.904, 12.722], [4.101, 10.031, 14.58], [4.592, 0.865, 13.562], [4.885, 2.258, 18.068], [6.99, 3.492, 15.012], [2.905, 8.577, 17.861], [10.349, 5.72, 17.531], [7.254, 9.902, 14.786], [7.278, 8.829, 12.926], [3.316, 1.401, 12.479], [8.392, 1.827, 15.737], [5.322, 4.198, 11.792]]}, "run_times": ["melt and quench of 2 cells with the learned potential PET-MAD, 64 runs (164 atoms): 2,429 to 6,359 s each on 4 vCPUs (AMD EPYC, Intel Xeon).", "r²SCAN relaxation in VASP, 128 runs (164 atoms): 1,006 to 4,947 s each on 16 vCPUs (AMD EPYC, Intel Xeon).", "HSE06 single point in VASP, 4 runs (164 atoms): 1,212 to 1,855 s each on 16 vCPUs (AMD EPYC)."]}